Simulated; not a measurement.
{"formula": "CaYNi2Ge4", "space_group": "Amm2", "property": "orbital make-up of the electronic states", "method": {"name": "r²SCAN, with Löwdin's projections of the states", "program": "our DFT code", "known_error": "In our tests on 61 crystals, our DFT code and VASP agreed within 0.05 eV on a centre and 1 point on a share nine times in ten, but another choice of orbitals often changes a share by 10 to 60% of itself, and typically moves a centre by 0.1 eV, or by 0.3 for an early metal's d and 0.7 for a metal's p."}, "notes": ["Our DFT code projects the states on free atoms' orbitals, made orthogonal by Löwdin's method, and our own script averages over energy, so counts and shares are approximate.", "A shell's centre is the mean energy of the middle 80% of its filled states, over all its element's atoms, and its marks are the means around their 10% and 90% points. Its count includes its share of the bonds, so a formally empty shell has one too.", "Energies are from the Fermi level, and states are counted down to −12 eV, or −17 for Y 4d, Ge 4s and Ge 4p. A shell may have gaps between its marks, so its centre is a mean and needn't be a level. Weight in a distant band can pull a mark far out, and the centre too.", "Densities of states are of both spins, and are converged to about 5%, except beside narrow peaks and in dips. Those at the Fermi level are averaged over about 0.1 eV, so beside a steep edge they take in its tail.", "The rest of the states lies in shells that aren't named, such as most elements' outer s, or in no orbital, as between the atoms. Most metals' empty p shells aren't projected on, so their neighbours' counts and shares take in part of that weight.", "The empty d shell of Ca is projected on for the shares, and not for the counts.", "The d shells of Ca and Y are wide enough to take in part of the neighbours' states, so their weight in the filled states and at the Fermi level can be too high."], "structure": {"cell": {"a": 4.069, "b": 4.142, "c": 16.973}, "sites": [["Ca", "2a", 0, 0, 0], ["Y", "2b", 0.5, 0, 0.2183], ["Ni", "2a", 0, 0, 0.7843], ["Ni", "2b", 0.5, 0, 0.4271], ["Ge", "2a", 0, 0, 0.3573], ["Ge", "2a", 0, 0, 0.6501], ["Ge", "2b", 0.5, 0, 0.5643], ["Ge", "2b", 0.5, 0, 0.8565]], "relaxed_in": "r²SCAN", "starting_structure": "a calculated one from the Open Quantum Materials Database"}, "values": {"filled_shells": {"Y 4d": {"electrons_per_atom": 2.1, "centre_eV": -2.83, "lower_mark_eV": -8.7, "upper_mark_eV": -0.5}, "Ni 3d": {"electrons_per_atom": 8.9, "centre_eV": -2.32, "lower_mark_eV": -3.7, "upper_mark_eV": -1.1}, "Ge 4s": {"electrons_per_atom": 1.4, "centre_eV": -9.08, "lower_mark_eV": -11.4, "upper_mark_eV": -4.2}, "Ge 4p": {"electrons_per_atom": 3.1, "centre_eV": -3.43, "lower_mark_eV": -7.5, "upper_mark_eV": -0.9}}, "states_at_the_fermi_level_per_eV_per_atom": 0.34, "mean_states_per_eV_per_atom_in_ranges_from_the_fermi_level": {"−1.5 to 0 eV": 0.54, "−0.3 to 0 eV": 0.37, "0 to 0.3 eV": 0.36, "0 to 1.5 eV": 0.31}, "shares_at_the_fermi_level_percent": {"Ge 4p": 33, "Ni 3d": 31, "Y 4d": 16, "Ca 3d": 8, "Ge 4s": 7, "the rest": 5}, "states_at_the_fermi_level_per_eV_per_atom_of_its_element": {"Ca 3d": 0.21, "Y 4d": 0.43, "Ni 3d": 0.43, "Ge 4s": 0.045, "Ge 4p": 0.22}}, "ground_state": {"method": "r²SCAN", "program": "our DFT code", "energy_above_hull_meV_per_atom": 0, "magnetic_order": "none"}, "notes_on_the_results": {"notes": ["Within 1.5 eV of the Fermi level the density of states, per eV and atom and averaged over about 0.1 eV, is highest (0.81) at the lower end of that range. Within 1.5 eV of the Fermi level it is lowest (0.19) at +1.25 eV."]}, "run_times": {"this_property": ["Our DFT code, r²SCAN single point with density of states, 2 runs (8 atoms, 9×9×9 k-mesh, 16×16×16 k-mesh for the density of states): 70 to 71 s each on 16 vCPUs (AMD EPYC).", "Of these, the runs added for the analysis of the shells (methods run: r²SCAN) used 19 vCPU-minutes.", "Of these, the runs added for the analysis of the Fermi level (methods run: r²SCAN) used 19 vCPU-minutes.", "A calculation may also rest on runs that weren't added for it."]}}